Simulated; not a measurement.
{"formula": "Y2Bi", "space_group": "I4/mmm", "property": "magnetic ground state among collinear orders", "method": {"name": "r²SCAN+rVV10", "program": "dft", "known_error": "On metals with no moment on V to Ni or in an f shell in our tests, it told rightly whether a magnet has a net moment or is an antiferromagnet in 4 of 7, gave moments to 7 of 18 that have no magnetic order, and made weak magnets' moments several times too large. Its competing phases and elements may have used any of our builds. Put on one zero, their energies agreed within 0.13 meV per atom in nine of ten, but about one magnetic run in fifty ended in another state."}, "notes": ["The moments are spins alone, and a site's is that within a sphere whose radius is about 0.4 of its atom's shortest bond.", "A label such as Y1 counts that element's sites, in the structure's order.", "The values with spin–orbit coupling rest on a further run, with no atom moved and the spins started along c. All the others leave it out.", "r²SCAN+rVV10 can give a metal moments that are too large, or that the real one lacks, and can choose the wrong order."], "caution": "Some of these results are doubtful; see the notes after them.", "structure": {"cell": {"a": 4.519, "c": 17.237}, "sites": [["Y", "4c", 0, 0.5, 0], ["Y", "4e", 0, 0, 0.1778], ["Bi", "4e", 0, 0, 0.3617]], "relaxed_in": "r²SCAN+rVV10", "starting_structure": "a calculated one, made by putting other elements into a structure from the Materials Project or the Crystallography Open Database and relaxing it with the learned potential PET-OMat"}, "values": {"magnetic_order": "ferromagnetic", "kind_of_order_is_decided_in_this_method": true, "net_moment_μB_per_formula_unit": 1.18, "magnetisation_T": 0.16, "site_moments_μB": {"Y1": 0.43, "Y2": 0.2}, "spin_polarisation_at_fermi_level_percent": -7, "with_spin_orbit": {"sizes_of_spin_moments_μB": {"Y": {"from": 0.23, "to": 0.45}}, "net_spin_moment_μB_per_formula_unit": 1.29}, "without_it_on_the_same_k_points": {"sizes_of_spin_moments_μB": {"Y": {"from": 0.23, "to": 0.45}}, "net_spin_moment_μB_per_formula_unit": 1.29}, "list_of_orders": [{"order": "parallel spins", "energy_meV_per_magnetic_atom": 0}, {"order": "another order (0.3 μB on only 3/4 of the Y)", "energy_meV_per_magnetic_atom": 7.0}, {"order": "another order (0.4 μB on only half of the Y)", "energy_meV_per_magnetic_atom": 29}, {"order": "spins opposed in half of the Y1–Y1 pairs at 3.20 Å and all at 4.52 Å (0.2 μB on only half of the Y)", "energy_meV_per_magnetic_atom": 44}]}, "ground_state": {"method": "r²SCAN+rVV10", "program": "dft", "energy_above_hull_meV_per_atom": 28}, "notes_on_the_results": {"notes": ["By their coarse meshes of k-points, the list's energies can be several meV off.", "The polarisation is averaged over about 0.1 eV, and is negative since it favours the minority spin.", "Another structure of this formula, one from OQMD in space group P4/nmm, lies 27 meV per atom below the crystal.", "This is the lowest state found from 14 collinear starts. The list's distances and energies, per magnetic atom, are from rougher runs with fewer k-points, on the structure relaxed from parallel spins. With the two compared states relaxed and with the full k-points, the best other state lies 10.4 meV per magnetic atom higher. The list leaves out further states, from +47 up. The atoms that count as magnetic here are half of the Y."]}}